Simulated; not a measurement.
{"formula": "C20H12CuN2O4", "space_group": "P2_1/c", "property": "Bader charges", "method": {"name": "r²SCAN+rVV10, with Bader's analysis of the density", "program": "our DFT code", "known_error": "In our tests on over 100 crystals, our DFT code's and VASP's mean charges of an element differed by 0.01 e in the median, and by about 0.3 e at most, in perchlorates, where our DFT code's match a calculation with all the electrons."}, "notes": ["Sites are numbered by element in the order of the structure's list, and are given only where an element's atoms differ by 0.05 e or more.", "A Bader charge is not an oxidation state: in a salt it's usually smaller, and in an alloy it also counts how the atoms share the space.", "Our own script averages the atoms' charges, and gives any maximum of the density on a bond between two like atoms of a non-metal or metalloid to those atoms.", "The remaining notes are on the crystal's structure and ground state.", "r²SCAN binds monovalent Cu in oxides too weakly against divalent Cu and the metal, by about 0.1 eV for each Cu atom in our test against measurement. So it makes Cu₂O unstable against CuO and Cu, though the real one is stable.", "Without a U, the gap in r²SCAN+rVV10 of a compound with moments on an open d shell can be several times too narrow.", "r²SCAN+rVV10 can choose the wrong magnetic order, or give one to a crystal that really has none."], "caution": "The crystal's structure or ground state is in some doubt; see the notes after the results.", "values": {"mean_charges_e": {"N": -1.3, "H": 0.1, "Cu": 1.16, "C": 0.26, "O": -1.23}, "charges_of_unlike_sites_e": {"H1": 0.13, "H2": 0.16, "H3": 0.05, "H4": 0.15, "H5": 0.06, "H6": 0.08, "C1": -0.01, "C2": -0.03, "C3": 0.46, "C4": 0.56, "C5": 1.72, "C6": -0.02, "C7": -0.03, "C8": -0.02, "C9": -0.03, "C10": -0.03, "O1": -1.21, "O2": -1.26}, "mean_basin_volumes_Å3": {"N": 12.5, "H": 6.0, "Cu": 11.1, "C": 10.1, "O": 15.5}}, "structure": {"cell": {"a": 5.475, "b": 10.7, "c": 14.631, "beta": 92.49}, "sites": [["N", "4e", 0.0082, 0.1481, 0.917], ["H", "4e", 0.1277, 0.0853, 0.2468], ["H", "4e", 0.3078, 0.2098, 0.9926], ["H", "4e", 0.3351, 0.0355, 0.7472], ["H", "4e", 0.388, 0.5162, 0.6163], ["H", "4e", 0.3798, 0.1072, 0.391], ["H", "4e", 0.4219, 0.1905, 0.6262], ["Cu", "2a", 0, 0, 0], ["C", "4e", 0.1006, 0.744, 0.2254], ["C", "4e", 0.0915, 0.1587, 0.295], ["C", "4e", 0.1456, 0.6625, 0.6586], ["C", "4e", 0.1893, 0.2279, 0.9328], ["C", "4e", 0.2157, 0.6527, 0.3852], ["C", "4e", 0.2314, 0.1713, 0.3743], ["C", "4e", 0.2572, 0.7389, 0.306], ["C", "4e", 0.3511, 0.5838, 0.669], ["C", "4e", 0.4564, 0.6823, 0.8138], ["C", "4e", 0.5044, 0.5948, 0.7454], ["O", "4e", -0.0026, 0.6118, 0.3936], ["O", "4e", 0.3884, 0.6265, 0.4396]], "relaxed_in": "r²SCAN+rVV10", "starting_structure": "a measured one from the Crystallography Open Database"}, "ground_state": {"method": "r²SCAN+rVV10", "program": "our DFT code", "energy_above_hull_meV_per_atom": 228, "magnetic_order": "antiferromagnetic", "kind_of_order_is_decided_in_this_method": false}, "notes_on_the_results": {"notes": ["The basins leave out 13% of the cell, where the density is under 0.001 electrons per bohr³.", "The remaining notes are on the crystal's structure and ground state.", "The magnetic order is undecided, since the lowest states are too close to rank with confidence.", "The gap depends on the order: in r²SCAN+rVV10 and on the same k-points, another state, with a net moment of 1.0 μB per formula unit, has a gap that is 0.14 eV narrower."]}, "run_times": {"this_property": ["Our DFT code, r²SCAN+rVV10 single point with Bader charges (78 atoms, 48 k-points, spin-polarised): 3.4 min on 16 vCPUs (AMD EPYC)."]}}